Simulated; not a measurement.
{"step": "SiCH3* + H* → CH4* + Si*", "face": "CsCl-type RuSi(110)", "about": "Part of a network of reactions for the thermal atomic layer deposition of RuSi on itself. The slab was cut from the crystal at rev-vdW-DF2's lattice (a = 2.931 Å), and is 6.3 Å thick, with its lowest 50% of atoms held and Ru and Si outermost. In rev-vdW-DF2 it had the lowest surface energy of 8 endings of 5 low-index faces that aren't polar, each in its smallest cell, at chemical potentials midway between those of the film's equilibria with its two neighbouring solids. In rev-vdW-DF2's tests of this slab with Cl, CO and an adatom, a finer k-mesh than the energies' moved an energy of adsorption by up to 0.03 eV (1.5%), a wider cell (where the site was the same) by 0.02 eV (1.1%), and more held layers by 0.04 eV (2.2%), where the percentages are of those energies' mean size. The film is taken to be this form of the crystal, though it may grow in another, or be amorphous.", "method": "Plane-wave PAW DFT in our DFT code. rev-vdW-DF2 made the structures and vibrations, from starts that learned potentials proposed, and r²SCAN+rVV10, optB88-vdW and RPBE are single points on those structures. optB88-vdW is close kin to rev-vdW-DF2, so their agreement shows little, and RPBE has no dispersion, so it binds large fragments too weakly. A star marks what is adsorbed. Each fragment is alone in its cell on a clean face, where a film that grows is crowded and rough. Energies are electronic, with no zero-point energy unless they say so. The slab is Ru32Si32, with its lowest 32 atoms held, in a cell of 0.97 nm² by 22.5 Å, with a dipole correction. Its k-mesh is 2×2 shifted for structures and 3×3 for energies, which are extrapolated from a Gaussian smearing of 0.2 eV. Each energy had a search for lower electronic states. rev-vdW-DF2's also tested for a magnet, and the other methods have spin only where it found one. Wavenumbers are with the slab held still, so by the reduced mass the stretch of a bond to one of its atoms is too low, by up to about half where that atom is much the lighter. Reactants and products are each at their lowest found, and apart, from runs that aren't among those timed here. Atoms count as bonded within 1.22 times the sum of their covalent radii plus 0.1 Å, and hollows of different stacking aren't told apart.", "search": "The learned potential PET-MAD began 18 scans and 40 guesses with the bonds half made, and refined the lowest, which it also tried at 24 other places. Another learned potential climbed from 32 copies of the lowest tops. DFT tried 3 of the lowest paths, and a lower one may exist. Moves between sites and conformers are taken to be faster than the step. One calculator jumped between all these structures, which is the likely cause of any warning on its trajectory's energy.", "known_errors": ["Against 15 barriers of small molecules on Ru, Rh, Ir and NiAl, derived from measurements (three are those of functionals that match molecular beams, one of them RPBE), the mean absolute error was 0.41 eV (46% of the mean size) in rev-vdW-DF2, 0.50 (55%) in r²SCAN+rVV10, 0.35 (39%) in optB88-vdW and 0.16 (18%) in RPBE. On average rev-vdW-DF2 put the 7 from the gas 0.56 eV (77%) too low, the 5 splittings on the surface 0.29 eV (31%) too low and the 3 recombinations 0.28 eV (22%) too high. In rev-vdW-DF2, 29 differences between them of over 0.2 eV (0.87 on average) were 58% off, and 86% had the right sign. So rev-vdW-DF2 missed our pass mark (0.2 eV and 25%, with differences under 50% off and 85% right in sign). RPBE met it. Trends between faces are barely tested. No measured case had a halogen, a precursor or a large ligand, or was on Mo or a silicide.", "A random 162 steps were searched again on PET-MAD alone, about three times as hard and from another seed. In rev-vdW-DF2 its top was over 0.1 eV lower (about 14% of a typical barrier) in 24, and that much higher in 11. Only 10 of the lower ones were converged saddles that lead to the products, and those were at most 0.5 eV lower.", "As a test of the program alone, VASP made r²SCAN+rVV10 single points on the same structures for 1099 steps of smaller fragments without spin. Its barriers differed from our DFT code's by a mean 0.004 eV (0.6% of their mean size), and by at most 0.03."], "outcome": "The top is a saddle that was converged on DFT's forces, with a negative curvature along its mode. DFT relaxations from its two sides gave the structures before and after it. Those could stop at 0.05 eV/Å, so either may be a shelf and no true minimum.", "top_above_the_reactants_eV": {"rev-vdW-DF2": 2.47, "r²SCAN+rVV10": 2.65, "optB88-vdW": 2.47, "RPBE": 2.42, "range": "0.23 eV, 9% of their mean size (0.18 eV without RPBE)"}, "reaction_energy_eV": {"rev-vdW-DF2": 0.46, "r²SCAN+rVV10": 0.65, "optB88-vdW": 0.38, "RPBE": 0.35, "range": "0.30 eV, 65% of their mean size (0.27 eV without RPBE)", "signs": "agree"}, "rates": {"about": "By transition-state theory, at kT/h over the highest in free energy of the top and the two sides, with no tunnelling, diffusion or count of equivalent paths. Where two fragments meet, a constant is per site, and is to be multiplied by both coverages. The adsorbate's atoms vibrate harmonically on a rigid slab, with imaginary modes and those under 50 cm⁻¹ raised to that, which understates the entropy of what is loosely bound.", "°C": [200, 300, 400], "forward": {"rev-vdW-DF2_zero_point_change_to_the_top_eV": -0.05, "rev-vdW-DF2_prefactor_over_the_top_at_300_°C_per_s": "4.9e+12", "log10_rate_constant_per_s": {"rev-vdW-DF2": [-13.2, -8.6, -5.4], "r²SCAN+rVV10": [-15.0, -10.2, -6.7], "optB88-vdW": [-13.2, -8.6, -5.4], "RPBE": [-12.6, -8.2, -5.0], "range": [2.4, 2.0, 1.7], "range_without_RPBE": [1.8, 1.6, 1.3]}}, "backward": {"rev-vdW-DF2_zero_point_change_to_the_top_eV": -0.14, "rev-vdW-DF2_prefactor_over_the_top_at_300_°C_per_s": "4.9e+10", "log10_rate_constant_per_s": {"rev-vdW-DF2": [-9.2, -5.8, -3.3], "r²SCAN+rVV10": [-9.1, -5.7, -3.3], "optB88-vdW": [-10.1, -6.5, -4.0], "RPBE": [-9.9, -6.4, -3.8], "range": [1.0, 0.8, 0.7], "range_without_RPBE": [1.0, 0.8, 0.7]}}}, "in_rev-vdW-DF2": {"apart": {"SiCH3*": "Si to 2 Ru and 1 Si", "H*": "H to 1 Ru", "CH4*": "no bond to the slab", "Si*": "Si to 2 Ru and 2 Si"}, "along_the_path": {"before": {"eV_against_the_top_on_the_structures_mesh": -2.12, "parting_C1–Si5_Å": 1.87, "forming_C1–H6_Å": 3.2, "bonded": "Si to 2 Ru and 2 Si; H to 1 Ru"}, "top": {"eV_against_the_top_on_the_structures_mesh": 0.0, "parting_C1–Si5_Å": 2.23, "forming_C1–H6_Å": 1.47, "bonded": "Si to 1 Ru and 2 Si; H to 1 Ru"}, "after": {"eV_against_the_top_on_the_structures_mesh": -1.71, "parting_C1–Si5_Å": 4.55, "forming_C1–H6_Å": 1.1, "bonded": "Si to 2 Ru and 2 Si"}}, "at_the_top": {"bonds_to_the_slab_Å": {"Si5–Si(s)": [2.49, 2.5], "Si5–Ru(s)": [2.57], "H6–Ru(s)": [1.94]}, "own_bonds_Å": {"C1–H2": 1.1, "C1–H3": 1.1, "C1–H4": 1.1, "C1–Si5": 2.23, "Si5–H6": 1.77}, "bader_charge_e": 0.2, "bader_charges_e": {"C1": -0.34, "H2": 0.04, "H3": 0.04, "H4": 0.05, "Si5": 0.48, "H6": -0.07}, "work_function_eV": {"clean": 5.14, "with_it": 4.52}, "d_band_centre_of_the_bonded_atoms_when_clean_eV": -1.33, "largest_move_of_a_slab_atom_Å": 0.09, "wavenumbers_cm-1": "1253i 47 66 141 172 198 235 398 505 816 922 1103 1302 1390 1484 2908 3001 3057", "structure_Å": "C1 0.00 0.00 3.29; H2 0.76 0.43 3.96; H3 -0.41 -0.94 3.68; H4 -0.82 0.73 3.16; Si5 1.47 -0.91 1.88; H6 0.01 0.10 1.83; Si(s) 2.76 0.09 -0.02; Si(s) 0.97 -2.45 -0.02; Ru(s) 0.14 0.04 -0.10"}}, "run_times": ["a search for a fragment's poses with the learned potential PET-MAD (69 atoms): 155 s on 16 vCPUs (AMD EPYC).", "a search for a step's saddles with the learned potential PET-MAD (70 atoms): 1,797 s on 16 vCPUs (AMD EPYC).", "rev-vdW-DF2 search for a saddle and its ends in our DFT code, with the learned potential PET-MAD choosing the steps, 2 runs (70 atoms): 458 to 1,037 s each on 16 vCPUs (AMD EPYC).", "rev-vdW-DF2 relaxation of a slab in our DFT code (64 atoms): 22 s on 16 vCPUs (AMD EPYC).", "rev-vdW-DF2 single point on a slab in our DFT code, with a search for lower electronic states, 3 runs (64 to 70 atoms): 13 to 215 s each on 16 vCPUs (AMD EPYC).", "r²SCAN+rVV10 single point on a slab in our DFT code, with a search for lower electronic states, 2 runs (64 to 70 atoms): 57 to 125 s each on 16 vCPUs (AMD EPYC).", "optB88-vdW single point on a slab in our DFT code, with a search for lower electronic states, 2 runs (64 to 70 atoms): 25 to 48 s each on 16 vCPUs (AMD EPYC).", "RPBE single point on a slab in our DFT code, with a search for lower electronic states, 2 runs (64 to 70 atoms): 15 to 37 s each on 16 vCPUs (AMD EPYC).", "searches for saddles and their ends with a learned potential, and not DFT (70 atoms): 25 s on one shared H100.", "rev-vdW-DF2 force constants of an adsorbate by finite differences in our DFT code (70 atoms): 469 s on 16 vCPUs (AMD EPYC)."]}